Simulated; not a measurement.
{"formula": "Ba3Cu3Sc4O12", "space_group": "I4/mcm", "property": "surface energy and band edges", "of": {"face": "(1 1 0)", "termination": "half a plane of Ba2O4, with Ba at 0.45 Å beneath it as cut"}, "method": {"name": "r²SCAN on a slab, with HSE06 for the band edges that are marked so", "program": "dft"}, "notes": ["The cut leaves half of one plane on each side, and a face that ends in a whole plane can have very different values.", "The cut breaks 28.3 Ba–O (2.97 to 3.31 Å) and 5.7 Sc–O (2.04 Å) bonds per nm², besides 5.7 Ba–O (3.34 Å) contacts, for the two new faces together.", "The slab is bare and stoichiometric. A learned potential (PET-OMat) chose its cut and starting positions, from which r²SCAN relaxed it, with its middle held.", "The remaining notes are on the crystal's structure and ground state.", "r²SCAN can choose the wrong magnetic order, or give one to a crystal that really has none."], "caution": "Some of these results are doubtful; see the notes after them.", "values": {"surface_energy_J_per_m2": null, "ionisation_energy_eV": null, "electron_affinity_eV": null}, "structure": {"cell": {"a": 11.912, "c": 8.38}, "sites": [["Ba", "4c", 0, 0, 0], ["Ba", "8h", 0.223, 0.723, 0], ["Cu", "4b", 0, 0.5, 0.25], ["Cu", "8h", 0.3957, 0.8957, 0], ["Sc", "16j", 0.2416, 0, 0.25], ["O", "16i", 0.1277, 0.1277, 0.25], ["O", "16k", 0.0018, 0.264, 0], ["O", "16l", 0.1155, 0.6155, 0.2695]], "relaxed_in": "r²SCAN", "starting_structure": "a calculated one from the Materials Project", "slab": {"atoms": 132, "thickness_A": 25.3, "surface_cell": {"a": 8.38, "b": 9.41, "gamma": 63.6}}}, "ground_state": {"method": "r²SCAN", "program": "dft", "energy_above_hull_meV_per_atom": 0, "magnetic_order": "ferromagnetic", "kind_of_order_is_decided_in_this_method": false}, "notes_on_the_results": {"notes": ["The slab, or the cell that it's set against, may not have kept the crystal's state of spins and orbitals. So its figures are unreliable, and none is given as a value.", "The remaining notes are on the crystal's structure and ground state.", "The magnetic order is undecided, since the lowest states are too close to rank with confidence.", "The gap depends on the order: in r²SCAN and on the same k-points, another state, with opposed spins and no net moment, has a gap that is 0.18 eV wider.", "Without a U, the gap in r²SCAN of a compound with moments on an open d shell can be several times too narrow."], "on_the_method": {"known_error": "None applies, since it gives no value."}}, "run_times": {"this_property": ["The learned potential PET-OMat, first guess at the structure, which DFT may not use (44 atoms): 12 s on 4 vCPUs (AMD EPYC).", "The learned potential PET-OMat, screening and relaxations of candidate slabs, 6 runs: from 8 s (at most 96 atoms) to 7.9 min (at most 200 atoms, 9 faces) on 16 vCPUs (AMD EPYC), summing to 16 min.", "r²SCAN single point, 28 runs (spin-polarised): from 13 s (44 atoms, 3×3×3 k-mesh) to 24 min (132 atoms, 35 k-points, cell with vacuum) on 16 vCPUs, summing to 3.2 h.", "r²SCAN single point, 3 runs (spin-polarised): from 8.7 min (44 atoms, 400 k-points) to 36 min (132 atoms, 36 k-points, cell with vacuum) on 32 vCPUs (Intel Xeon), summing to 75 min.", "r²SCAN relaxation in a fixed cell, 7 runs (spin-polarised, cell with vacuum): from 2.5 min (88 atoms, 4 k-points, 6 steps) to 38 min (132 atoms, 9 k-points, 9 steps) on 16 vCPUs (Intel Xeon), summing to 89 min.", "r²SCAN single point with band energies, 4 runs (spin-polarised): from 23 s (44 atoms, 3×3×3 k-mesh, bands at 1 k-point) to 20 min (132 atoms, 12 k-points, bands at 17 k-points, cell with vacuum) on 16 vCPUs (Intel Xeon), summing to 55 min.", "HSE06 single point with band energies (44 atoms, 3×3×3 k-mesh, bands at 1 k-point, spin-polarised): 46 s on 32 vCPUs (AMD EPYC).", "HSE06 single point, 3 runs (88 atoms, spin-polarised, cell with vacuum): from 10 min (4 k-points) to 27 min (6 k-points) on 16 vCPUs, summing to 56 min.", "Together these used 149 vCPU-hours.", "These runs were for 7 cuts of its faces together."]}}